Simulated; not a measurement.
{"formula": "CoPdTe4", "space_group": "C2/m", "property": "Bader charges", "method": {"name": "r²SCAN+rVV10, with Bader's analysis of the density", "program": "our DFT code", "known_error": "In our tests on over 100 crystals, our DFT code's and VASP's mean charges of an element differed by 0.01 e in the median, and by about 0.3 e at most, in perchlorates, where our DFT code's match a calculation with all the electrons."}, "notes": ["Sites are numbered by element in the order of the structure's list, and are given only where an element's atoms differ by 0.05 e or more.", "A Bader charge is not an oxidation state: in a salt it's usually smaller, and in an alloy it also counts how the atoms share the space.", "Our own script averages the atoms' charges, and gives any maximum of the density on a bond between two like atoms of a non-metal or metalloid to those atoms.", "Electrons between the atoms, as in an electride, count as an atom's unless the density has a maximum there.", "The values leave out spin–orbit coupling."], "structure": {"cell": {"a": 12.611, "b": 3.889, "c": 6.853, "beta": 122.7}, "sites": [["Co", "2a", 0, 0, 0], ["Pd", "2d", 0, 0.5, 0.5], ["Te", "4i", 0.1263, 0, 0.8119], ["Te", "4i", 0.3775, 0, 0.7229]], "relaxed_in": "r²SCAN+rVV10", "starting_structure": "a calculated one, made by putting other elements into a structure from the Materials Project or the Crystallography Open Database and relaxing it with the learned potential PET-OMat"}, "values": {"mean_charges_e": {"Co": 0.14, "Pd": -0.19, "Te": 0.01}, "charges_of_unlike_sites_e": {"Te1": 0.05, "Te2": -0.02}, "mean_basin_volumes_Å3": {"Co": 12.3, "Pd": 18.1, "Te": 27.7}}, "ground_state": {"method": "r²SCAN+rVV10", "program": "our DFT code", "energy_above_hull_meV_per_atom": 10, "magnetic_order": "none"}, "run_times": {"this_property": ["Our DFT code, r²SCAN+rVV10 single point with Bader charges (6 atoms, 675 k-points): 13 s on 16 vCPUs (AMD EPYC)."]}}